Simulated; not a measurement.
{"formula": "LiNbO3", "space_group": "R3c", "property": "point defect", "of": {"defect": "Ti on Li's site"}, "method": {"name": "DD-RSH-CAM supercell at one k-point, with the atoms relaxed from where r²SCAN left them after a search in PBEsol, and corrected for its size, with r²SCAN's changes of energy in a larger supercell of 190 atoms", "program": "VASP 6.6.1, with our DFT code for the band gap and the permittivities, and pydefect 0.10.1 for the correction", "known_error": "Only four levels of V to Ni in semiconductors were checked, which were 0.5 eV from measured ones on average and up to 1.2; those tests had no larger supercell and no relaxation in the hybrid. This method failed a later check on 3d metals on a host atom's site, though it would have passed without the cases in Ge. It missed 4 of 13 measured levels, and we allowed at most a fifth. With each missed one put at a band edge, it was off by 27% of the gap on average, and a guess of mid-gap by 28%. That leaves out 32 more, which it hadn't settled or hadn't been run for. Of the 8 in hosts other than Ge it missed 1, and was off by 19%, against that guess's 23%."}, "notes": ["Charges from +3 to +1 were calculated, in a supercell of 80 atoms whose images lie 10.3 Å apart. There, at one mean-value k-point, away from Γ, VASP relaxed 13 defect structures with PBEsol, and then, with r²SCAN, the best at each charge that the defect held. A relaxation stops, often at its first step in the second functional, once it is predicted to gain under 4 meV more in the first or 8 meV in the second, and that gain is counted. One that runs out of steps may have up to 50 meV left. The size correction (after Kumagai and Oba) uses a static permittivity of 24 to 39 by axis.", "Where Ti has a partly filled d or f shell, its levels are less sure, since its starting structures and spins come from semilocal functionals, and a hybrid too can misplace such a shell.", "Each charge's spin was chosen at a k-point that splits degenerate levels, and in PBEsol unless another came close there, so a higher one may be the true one. Only the nearest neighbours are listed, so longer bonds may be left out.", "The remaining notes are on the crystal's structure and ground state.", "In a wide-gap oxide of Ti, V, Nb, Ta, Mo or W, the gap in r²SCAN is typically 0 to 15% below the measured edge of absorption, by our tests."], "structure": {"cell": {"a": 5.137, "c": 13.885}, "sites": [["Li", "6a", 0, 0, 0], ["Nb", "6a", 0, 0, 0.2178], ["O", "18b", 0.0448, 0.3436, 0.2808]], "relaxed_in": "r²SCAN", "starting_structure": "a measured one from the Crystallography Open Database"}, "values": {"host_band_gap_eV": 6.21, "stable_charges": [3, 2, 1, 0], "further_charges_may_be_stable": true, "transition_levels": [{"charges": "+3/+2", "above_valence_band_eV": 3.95, "below_conduction_band_eV": 2.25}, {"charges": "+2/+1", "above_valence_band_eV": 4.95, "below_conduction_band_eV": 1.25}, {"charges": "+1/0", "above_valence_band_eV": null, "below_conduction_band_eV": null}], "capture_of_a_carrier": {"charge_before": 2, "captures": "hole", "zero_phonon_line_eV": 3.95, "relaxation_energy_eV": 1.23, "mean_phonon_energy_meV": 80, "huang_rhys_factor": 15.3, "classical_barrier_to_nonradiative_capture_eV": 1.51, "emission_peak_if_radiative_eV": 2.73, "emission_width_at_300_K_eV": 0.77}}, "ground_state": {"method": "r²SCAN", "program": "our DFT code", "energy_above_hull_meV_per_atom": 0, "magnetic_order": "none"}, "notes_on_the_results": {"notes": ["VASP then relaxed the perfect cell and three of the defect's structures in DD-RSH-CAM, on the same lattice. The perfect cell's atoms moved by up to 0.04 Å, which gained 0.47 eV, and the defect's structures were given the same moves beforehand. The valence-band top is the perfect cell's highest level, moved by r²SCAN's step from its k-point to the true top. The gap of 6.21 eV is DD-RSH-CAM's by our DFT code on r²SCAN's structure, plus the 0.15 eV by which relaxing widened it at the cell's k-point. DD-RSH-CAM's share of exact exchange falls from 100% at short range to 20% at long range, which is the inverse of the crystal's electronic permittivity, and is half way between at 0.3 Å. Where a band edge is made of d levels whose shell isn't full, DD-RSH-CAM's gap can be far too wide: by 1 to 3 eV in the monoxides from MnO to NiO (Liu et al., 2020, J. Phys.: Condens. Matter 32, 015502). In our tests it is 0.7 eV too wide in TiO₂, whose shell is empty, and in LiCoO₂, whose cobalt has no moment, it is 6.5 eV where HSE06 gives 4.2.", "With r²SCAN, VASP also relaxed the states that are stable or nearly so in a larger supercell, of 190 atoms whose images lie 13.7 Å apart, and corrected them likewise. That changed their energies by +0.01 eV at +3, −0.03 eV at +2 and +0.06 eV at +1. DD-RSH-CAM wasn't run in that cell, and its energies at those charges are given the same changes.", "As the Fermi level rises through the gap, the defect's charge goes from +3 to +2, then +1, then 0. (+3/+2) lies 3.95 eV above the valence-band top and 2.25 eV below the conduction-band bottom. (+2/+1) lies 4.95 eV above the valence-band top and 1.25 eV below the conduction-band bottom. (+1/0) isn't settled: at a charge of 0, a further electron may well be held like the one before it, but this method can't show by how much. It isn't known whether the defect can turn negative.", "Counting from the valence-band top, the study from r²SCAN's energies, in HSE06's gap of 5.0 eV, has (+3/+2) at 3.91 eV; (+2/+1) at 4.63 eV; (+1/0) not settled. That puts (+3/+2) 1.12 eV and (+2/+1) 0.40 eV below HSE06's conduction-band bottom.", "At a charge of +3, it has 6 O at 1.90 to 2.05 Å, where Li had 6 O at 2.08 to 2.26 Å. At a charge of +2, with one unpaired electron and 96% of the atoms' spin on one Ti, it has 6 O at 2.02 to 2.08 Å, where Li had 6 O at 2.08 to 2.26 Å. At a charge of +1, with two unpaired electrons and 84% of the atoms' spin on one Ti and one Nb, it has 6 O at 2.00 to 2.09 Å, where Li had 6 O at 2.08 to 2.26 Å.", "The defect's own relaxation in DD-RSH-CAM gained 0.12 eV at +3, 0.10 eV at +2 and 0.29 eV at +1.", "At a charge of +2 the defect can capture a hole from the valence-band top, which frees 3.95 eV. The atoms then move, by 1.4 amu^½ Å in mass-weighted distance, and give 1.23 eV to phonons, so the emission peaks at 2.73 eV. Of that relaxation, 0.42 eV is the correction for the cell's size, mostly for the ions' polarisation beyond it. The motion and its forces are only those within the cell. By the forces that set off that motion, the phonons' mean energy is 80 meV, and so the Huang–Rhys factor is 15. That makes the band 0.74 eV wide at half its height in the cold, and 0.77 eV at 300 K. The two states' parabolas cross 1.5 eV up, which is the classical barrier to capture without light. Any error in DD-RSH-CAM's gap passes into these energies. Stiff modes rule the phonons' mean energy, so the Huang–Rhys factor is a lower bound. This isn't the light of a transition within Ti's own d or f shells, which wasn't calculated. This hybrid's light wasn't checked against measurement.", "The functionals r²SCAN, HSE06 and DD-RSH-CAM agree that this defect can turn positive (a donor level), and that it is stable at a charge of +3, +2, +1 and 0. A level counts here however deep it is, and needn't dope the crystal. Further charges may be stable in each. Of the levels that can be compared, (+3/+2) differs most: r²SCAN, HSE06 and DD-RSH-CAM put it 78%, 74% and 64% of the way up their gaps, and differ by 14% of the gap. Levels that aren't settled in r²SCAN, HSE06 or DD-RSH-CAM are left out of this comparison, and the functionals may differ more on those. These results aren't independent: each hybrid starts from r²SCAN's structures and spins and tries no other charge, and r²SCAN takes HSE06's band edges.", "Across a series of dopants on Li's site in this crystal, r²SCAN, HSE06 and DD-RSH-CAM mostly agree on the trend of the levels that all three give as values. Among 10 dopants, 13 pairs of those levels have the same charges and lie at least 5% of the gap apart in some functional, and all three put 11 of these pairs in the same order. That leaves out any level that one of them doesn't settle, on which they may agree less. On whether a dopant can turn positive, negative, both or neither anywhere in the gap, they agree for 7 of the 7 whose stable charges all three give."]}, "run_times": {"this_property": ["Our DFT code, r²SCAN DFPT permittivity and Born charges with their ground state (10 atoms, 108 k-points, further k-points of its own for the field's response): 11 s on 4 vCPUs (Intel Xeon).", "Our DFT code, RPA@r²SCAN dielectric matrix at one q-point with its ground state (10 atoms, 4 k-points, 950 empty bands, 150 eV screening cutoff): 3 s on 16 vCPUs (AMD EPYC).", "Our DFT code, DD-RSH-CAM single point (10 atoms, 4×4×4 k-mesh): 25 s on 16 vCPUs (AMD EPYC).", "Our DFT code, DD-RSH-CAM's screened stand-in single point with band energies (10 atoms, 4×4×4 k-mesh, bands at 5 k-points): 25 s on 16 vCPUs (AMD EPYC).", "Our DFT code, r²SCAN single point (10 atoms, 108 k-points): 6 s on 4 vCPUs (AMD EPYC).", "Our DFT code, HSE06 single point with band energies (10 atoms, 4×4×4 k-mesh, bands at 5 k-points): 23 s on 16 vCPUs (AMD EPYC).", "Our DFT code, r²SCAN single point with band energies (10 atoms, 6×6×6 k-mesh, bands at 4 k-points): 8 s on 4 vCPUs (AMD EPYC).", "Our DFT code, r²SCAN DFPT Γ-point phonons, permittivity and Born charges with their ground state (10 atoms, 108 k-points, further k-points of its own for the field's response): 26 s on 4 vCPUs (AMD EPYC 9R45).", "pydefect, finite-size charge corrections, 24 runs: 2 to 3 s each on 4 vCPUs, summing to 52 s.", "Its runs, timed or not, include those on the perfect crystal, and the semilocal search for the defect's structures."]}}